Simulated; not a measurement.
{"formula": "CuNiV4O12", "space_group": "C2", "property": "surface energy and band edges", "of": {"face": "(1 1 0)", "terminations": ["O (out of VO2), with V at 1.48 Å, half a plane of O at 1.59 Å and O at 1.78 Å beneath it as cut", "half a plane of O, with VO (out of VO2) at 1.54 Å and O at 1.70 Å beneath it as cut"]}, "method": {"name": "r²SCAN+U (U = 2.4 eV on Ni and 1 eV on V) on a slab", "program": "dft"}, "notes": ["The cut isn't flat, but goes round some atoms.", "The cut breaks 2.7 Cu–O (1.95 Å) and 2.7 Ni–O (1.98 Å) bonds per nm², for the two new faces together.", "The slab's two sides differ, so its energy and stress are their means, and any pair of numbers is in the order of the terminations.", "With a U, the d or f electrons at a face may have several states, and no other was sought.", "The slab is bare and stoichiometric. A learned potential (PET-OMat) chose its cut.", "The remaining notes are on the crystal's structure and ground state.", "r²SCAN binds monovalent Cu in oxides too weakly against divalent Cu and the metal, by about 0.1 eV for each Cu atom in our test against measurement. So it makes Cu₂O unstable against CuO and Cu, though the real one is stable.", "r²SCAN+U can choose the wrong magnetic order, or give one to a crystal that really has none."], "caution": "Some of these results are doubtful; see the notes after them.", "structure": {"cell": {"a": 9.76, "b": 8.753, "c": 5.822, "beta": 109.39}, "sites": [["Cu", "2a", 0, -0.0021, 0], ["Ni", "2b", 0, 0.8363, 0.5], ["V", "4c", 0.1996, 0.5063, 0.4835], ["V", "4c", 0.205, 0.3229, 0.9915], ["O", "4c", 0.1103, 0.8376, 0.8924], ["O", "4c", 0.1203, 0.003, 0.4215], ["O", "4c", 0.1353, 0.4249, 0.1873], ["O", "4c", 0.1418, 0.4008, 0.6975], ["O", "4c", 0.1438, 0.6842, 0.4718], ["O", "4c", 0.1474, 0.1444, 0.9829]], "relaxed_in": "r²SCAN+U (U = 2.4 eV on Ni and 1 eV on V)", "starting_structure": "a calculated one from the Materials Project", "slab": {"atoms": 54, "thickness_A": 19.0, "surface_cell": {"a": 5.82, "b": 6.55, "gamma": 75.7}}}, "values": {"mean_surface_energy_J_per_m2": null, "ionisation_energy_eV": null, "electron_affinity_eV": null}, "ground_state": {"method": "r²SCAN+U", "program": "dft", "energy_above_hull_meV_per_atom": 10, "magnetic_order": "ferromagnetic", "kind_of_order_is_decided_in_this_method": false}, "notes_on_the_results": {"notes": ["Those differ slightly, which adds to the error of any difference between the runs, and can by itself fail a check.", "As cut, the slab has an electric field inside, from a polar cut or from charge that passes between its sides, and it wasn't relaxed. Another termination of this face needn't have one. Such a field tilts a slab's levels, and makes its energy depend on its thickness. So its figures are unreliable, and none is given as a value.", "The remaining notes are on the crystal's structure and ground state.", "The magnetic order is undecided, since the lowest states are too close to rank with confidence.", "The crystal has moments on Cu, which has no U, and in our tests on such compounds the gap in r²SCAN+U was typically a third of HSE06's."], "on_the_method": {"known_error": "None applies, since it gives no value."}}, "run_times": {"this_property": ["The learned potential PET-OMat, first guess at the structure, which DFT may not use (18 atoms): 9 s on 4 vCPUs (AMD EPYC).", "The learned potential PET-OMat, screening and relaxations of candidate slabs, 6 runs: from 95 s (at most 96 atoms, 1 face) to 6.6 min (at most 96 atoms, 12 faces) on 16 vCPUs, summing to 17 min.", "r²SCAN+U single point, 22 runs (spin-polarised): from 19 s (18 atoms, 72 k-points) to 9.3 min (90 atoms, 60 k-points, cell with vacuum) on 16 vCPUs (AMD EPYC), summing to 49 min.", "r²SCAN+U single point (18 atoms, 4×4×4 k-mesh, spin-polarised): 23 s on 4 vCPUs (AMD EPYC).", "r²SCAN+U single point (108 atoms, 40 k-points, spin-polarised, cell with vacuum): 12 min on 32 vCPUs (Intel Xeon).", "r²SCAN+U relaxation in a fixed cell, 5 runs (spin-polarised, cell with vacuum): from 62 s (54 atoms, 6 k-points, 5 steps) to 7.0 min (108 atoms, 8 k-points, 7 steps) on 16 vCPUs (AMD EPYC), summing to 17 min.", "r²SCAN+U single point with band energies, 3 runs (bands at 22 k-points, spin-polarised, cell with vacuum): from 3.5 min (90 atoms, 15 k-points) to 9.4 min (108 atoms, 10 k-points) on 16 vCPUs (AMD EPYC), summing to 19 min.", "r²SCAN+U single point with band energies (18 atoms, 36 k-points, bands at 1 k-point, spin-polarised): 19 s on 4 vCPUs (AMD EPYC).", "HSE06 single point with band energies (18 atoms, 36 k-points, bands at 1 k-point, spin-polarised): 40 s on 16 vCPUs (AMD EPYC).", "HSE06 single point, 2 runs (54 atoms, 6 k-points, spin-polarised, cell with vacuum): 3.5 to 5.9 min each on 16 vCPUs (AMD EPYC).", "r²SCAN+U relaxation in a fixed cell (72 atoms, 6 k-points, spin-polarised, cell with vacuum, 10 steps): 33 min on 16 vCPUs (AMD EPYC).", "Together these used 45 vCPU-hours.", "These runs were for 6 cuts of its faces together."]}}